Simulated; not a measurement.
{"formula": "Mg3VO4", "space_group": "Cmmm", "property": "vacancy", "of": {"defect": "V vacancy", "charge": 0}, "method": {"name": "r²SCAN+U (U = 1 eV on V) supercell, relaxed in a fixed cell", "program": "dft", "known_error": ""}, "notes": ["It is in an antiferromagnetic supercell of 96 atoms that repeats every 10.4 Å.", "With a U, the energy of elemental V has a shift that is fitted to measured formation enthalpies.", "Only the neutral defect was calculated, though in a crystal with a gap a charged one may cost less.", "The remaining notes are on the crystal's structure and ground state.", "In our tests on oxides, the gap in r²SCAN with a U missed measured ones by 0.5 eV on average, and was about as often too wide as too narrow.", "r²SCAN+U can choose the wrong magnetic order, or give one to a crystal that really has none."], "caution": "Some of these results are doubtful; see the notes after them.", "values": {"formation_energy_with_its_atom_put_in_its_element_eV": 1.21, "element_as": "V's fitted energy", "change_of_net_moment_muB": 1.0}, "structure": {"cell": {"a": 6.017, "b": 8.494, "c": 2.976}, "sites": [["Mg", "2a", 0, 0, 0], ["Mg", "4f", 0.25, 0.25, 0.5], ["V", "2b", 0.5, 0, 0], ["O", "4h", 0.2414, 0, 0.5], ["O", "4i", 0, 0.2467, 0]], "relaxed_in": "r²SCAN+U (U = 1 eV on V)", "starting_structure": "a calculated one from the Open Quantum Materials Database"}, "ground_state": {"method": "r²SCAN+U", "program": "dft", "energy_above_hull_meV_per_atom": 6, "magnetic_order": "antiferromagnetic"}, "notes_on_the_results": {"notes": ["Relaxing moves the nearest atoms: 6 O by 0.08 Å outwards on average.", "The crystal's gap in r²SCAN+U is 2.54 eV, and the vacancy leaves 2.0 empty states in it, about 0.5 eV above the valence band, and 2.0 empty states in it, about 1.7 eV above the valence band, and 1.0 empty states in it, about 2.2 eV above the valence band. Further empty levels lie down to about 0.3 eV under the conduction band.", "If V's charge in the crystal is +2, as was assumed, its vacancy leaves two holes. A U can hold them on single atoms, so relaxations were started with them on chosen atoms, and with none chosen. In the lowest, they go mainly to 2 V at 3.0 Å from the empty site. The moment within those atoms' spheres is 1.5 μB, against 2.2 in the crystal. Every start ended in that state. No start put a lone hole on a single anion. Other placements may be lower.", "A learned potential (PET-OMat) gave DFT its first guess, and found no other low minimum by pushing the atoms around this vacancy. Five further starting structures for DFT had a new bond or two between the vacancy's anions, or one anion moved into the empty site. Those gave no clearly lower form.", "The crystal lies above a mixture that has elemental V, so V's chemical potential in it may be above the element's, which would raise the energy by as much.", "The remaining notes are on the crystal's structure and ground state.", "The lowest calculated mixture of competing phases rests on the fitted energy of V, with which that metal's compounds are usually off by 0.1 eV for each of its atoms, and seldom by over 0.3. Alloys and other metal-rich compounds of V are left out in r²SCAN+U, and one of them might lower the mixture."]}, "run_times": {"this_property": ["The learned potential PET-OMat, relaxations of a supercell with a vacancy (95 atoms, 1 defect position): 41 s on 16 vCPUs (AMD EPYC).", "r²SCAN+U relaxation in a fixed cell, 19 runs (8 k-points, spin-polarised): from 36 s (96 atoms, 5 steps) to 12 min (95 atoms, 10 steps) on 16 vCPUs, summing to 85 min.", "r²SCAN+U single point (16 atoms, 48 k-points, spin-polarised): 20 s on 4 vCPUs (Intel Xeon).", "r²SCAN+U single point, 2 runs (spin-polarised): 8 s (16 atoms, 162 k-points) and 78 s (95 atoms, 3×3×3 k-mesh) on 16 vCPUs (Intel Xeon).", "Together these used 23 vCPU-hours.", "Its runs, timed or not, include those on the perfect crystal, but not any shared ones behind its element's energy."]}}